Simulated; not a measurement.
{"formula": "Mg30NiCoO32", "space_group": "P4/mmm", "property": "band gap and magnetic moments under pressure", "method": {"name": "r²SCAN+U (U = 2.4 eV on Ni and 2.3 eV on Co), from cells of slightly less and more volume with the shape and atoms relaxed, at 0 K", "program": "dft", "known_error": "In our tests of r²SCAN on nine mostly stiff crystals without moments, the gap's dE/d ln V was on average 1.0 eV from the measured one and its dE/dP 7 meV per GPa, though a soft crystal's error per GPa can be many times that, and those tests say nothing of a magnet's slopes."}, "notes": ["The remaining notes are on the crystal's structure and ground state.", "In our tests on oxides, the gap in r²SCAN with a U missed measured ones by 0.5 eV on average, and was about as often too wide as too narrow.", "r²SCAN+U can choose the wrong magnetic order, or give one to a crystal that really has none."], "caution": "Some of these results are doubtful; see the notes after them.", "structure": {"cell": {"a": 8.411, "c": 8.411}, "sites": [["Mg", "1a", 0, 0, 0], ["Mg", "1c", 0.5, 0.5, 0], ["Mg", "2e", 0, 0.5, 0.5], ["Mg", "2f", 0, 0.5, 0], ["Mg", "4j", 0.25, 0.25, 0], ["Mg", "4k", 0.2495, 0.2495, 0.5], ["Mg", "8s", 0.2495, 0, 0.2506], ["Mg", "8t", 0.25, 0.5, 0.2502], ["Ni", "1b", 0, 0, 0.5], ["Co", "1d", 0.5, 0.5, 0.5], ["O", "2g", 0, 0, 0.2488], ["O", "2h", 0.5, 0.5, 0.2471], ["O", "4i", 0, 0.5, 0.25], ["O", "4l", 0.2498, 0, 0], ["O", "4m", 0.251, 0, 0.5], ["O", "4n", 0.2498, 0.5, 0], ["O", "4o", 0.2469, 0.5, 0.5], ["O", "8r", 0.25, 0.25, 0.2504]], "relaxed_in": "r²SCAN+U (U = 2.4 eV on Ni and 2.3 eV on Co)", "starting_structure": "a calculated one from the Materials Project"}, "values": {"gap_slope_with_pressure_meV_per_GPa": -5.4, "gap_slope_with_log_volume_eV": 0.91, "least_direct_gap_slope_with_log_volume_eV": null, "log_moment_slope_with_log_volume": -0.01, "hydrostatic_bulk_modulus_GPa": 169}, "ground_state": {"method": "r²SCAN+U", "program": "dft", "energy_above_hull_meV_per_atom": 1, "band_gap_eV": 3.63, "magnetic_order": "ferrimagnetic", "kind_of_order_is_decided_in_this_method": false}, "notes_on_the_results": {"notes": ["With 2% less and more volume (steps of 0.02 in ln V), and the shape and atoms relaxed, in the same magnetic order, the pressure changes by +3.52 and −3.24 GPa, which is a bulk modulus of 169 GPa. Each 1% of volume changes a by 0.33% and c by 0.33%.", "The r²SCAN+U gap changes by −19 meV when squeezed and by +18 meV when stretched, so dE/d ln V is 0.91 eV and dE/dP is −5.4 meV per GPa.", "The least direct gap is given no slope, since the cell folds the bands of a smaller one.", "The integral of the spin density's size, which is 0.08 μB per atom, changes by +0.02% when squeezed and by −0.02% when stretched, so d ln m/d ln V is −0.01. The net moment doesn't change.", "A slope of under 1 eV in the volume is within the method's error, so even its sign is unsure.", "The remaining notes are on the crystal's structure and ground state.", "The magnetic order is undecided, since the lowest states are too close to rank with confidence."]}, "run_times": {"this_property": ["r²SCAN+U relaxation in a fixed cell, 7 runs (64 atoms, 96 k-points, spin-polarised): from 84 s to 6.9 min (both of those: 3 steps) on 16 vCPUs, summing to 29 min.", "r²SCAN+U single point with band energies, 3 runs (64 atoms, 96 k-points, spin-polarised): from 52 s (bands at 24 k-points) to 2.1 min (bands at 14 k-points) on 16 vCPUs, summing to 4.9 min.", "Together these used 9.1 vCPU-hours."]}}